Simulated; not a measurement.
{"step": "AlH(N(CH3)2)2* → Al(N(CH3)2)2* + H*", "face": "RuAl(100)", "about": "Part of a network of reactions for the thermal atomic layer deposition of RuAl on itself. The slab was cut from the crystal at rev-vdW-DF2's lattice (a = 2.993 Å), and is 8.8 Å thick, with its lowest 57% of atoms held and Al outermost. In rev-vdW-DF2 it had the lowest surface energy of 8 endings of 5 low-index faces that aren't polar, each in its smallest cell, at chemical potentials midway between those of the film's equilibria with its two neighbouring solids. In rev-vdW-DF2's tests of this slab with Cl, CO and an adatom, a finer k-mesh than the energies' moved an energy of adsorption by up to 0.02 eV (0.9%), a wider cell (where the site was the same) by 0.02 eV (0.9%), and more held layers by 0.02 eV (1.2%), where the percentages are of those energies' mean size.", "method": "Plane-wave PAW DFT in our DFT code. rev-vdW-DF2 made the structures and vibrations, from starts that learned potentials proposed, and r²SCAN+rVV10, optB88-vdW and RPBE are single points on those structures. optB88-vdW is close kin to rev-vdW-DF2, so their agreement shows little, and RPBE has no dispersion, so it binds large fragments too weakly. A star marks what is adsorbed. Each fragment is alone in its cell on a clean face, where a film that grows is crowded and rough. Energies are electronic, with no zero-point energy unless they say so. The slab is Al48Ru36, with its lowest 48 atoms held, in a cell of 1.07 nm² by 25 Å, with a dipole correction. Its k-mesh is 2×2 shifted for structures and 3×3 for energies, which are extrapolated from a Gaussian smearing of 0.2 eV. Each energy had a search for lower electronic states. rev-vdW-DF2's also tested for a magnet, and the other methods have spin only where it found one. Wavenumbers are with the slab held still, so by the reduced mass the stretch of a bond to one of its atoms is too low, by up to about half where that atom is much the lighter. Reactants and products are each at their lowest found, and apart, from runs that aren't among those timed here. Free molecules and solids were relaxed in rev-vdW-DF2 too, in cells and meshes of their own, and each method has one cutoff for them and the slab. Atoms count as bonded within 1.22 times the sum of their covalent radii plus 0.1 Å, and hollows of different stacking aren't told apart.", "search": "The learned potential PET-MAD began 18 scans and 40 guesses with the bonds half made, and refined the lowest, which it also tried at 24 other places. Another learned potential climbed from 32 copies of the lowest tops. DFT tried 2 of the lowest paths, and a lower one may exist. Moves between sites and conformers are taken to be faster than the step. One calculator jumped between all these structures, which is the likely cause of any warning on its trajectory's energy.", "known_errors": ["Against 15 barriers of small molecules on Ru, Rh, Ir and NiAl, derived from measurements (three are those of functionals that match molecular beams, one of them RPBE), the mean absolute error was 0.41 eV (46% of the mean size) in rev-vdW-DF2, 0.50 (55%) in r²SCAN+rVV10, 0.35 (39%) in optB88-vdW and 0.16 (18%) in RPBE. On average rev-vdW-DF2 put the 7 from the gas 0.56 eV (77%) too low, the 5 splittings on the surface 0.29 eV (31%) too low and the 3 recombinations 0.28 eV (22%) too high. In rev-vdW-DF2, 29 differences between them of over 0.2 eV (0.87 on average) were 58% off, and 86% had the right sign. So rev-vdW-DF2 missed our pass mark (0.2 eV and 25%, with differences under 50% off and 85% right in sign). RPBE met it. Trends between faces are barely tested. No measured case had a halogen, a precursor or a large ligand, or was on Mo or a silicide.", "In all 26 whole reactions that were checked against tabulated enthalpies (of metal halides, carbonyls and RuO₄), all four methods put the way from the gaseous precursor to the film too far uphill, by a mean 1.6 to 1.9 eV a molecule (47% to 57% of the mean size). Their spread doesn't show this error, and how it's shared among the steps is unknown.", "A random 162 steps were searched again on PET-MAD alone, about three times as hard and from another seed. In rev-vdW-DF2 its top was over 0.1 eV lower (about 14% of a typical barrier) in 24, and that much higher in 11. Only 10 of the lower ones were converged saddles that lead to the products, and those were at most 0.5 eV lower.", "As a test of the program alone, VASP made r²SCAN+rVV10 single points on the same structures for 1099 steps of smaller fragments without spin. Its barriers differed from our DFT code's by a mean 0.004 eV (0.6% of their mean size), and by at most 0.03."], "outcome": "The top is a saddle that was converged on DFT's forces, with a negative curvature along its mode. DFT relaxations from its two sides gave the structures before and after it. Those could stop at 0.05 eV/Å, so either may be a shelf and no true minimum.", "top_above_the_reactants_eV": {"rev-vdW-DF2": 1.23, "r²SCAN+rVV10": 1.46, "optB88-vdW": 1.22, "RPBE": 1.15, "range": "0.31 eV, 25% of their mean size (0.24 eV without RPBE)"}, "top_above_the_free_molecule_eV": {"rev-vdW-DF2": -2.1, "r²SCAN+rVV10": -2.14, "optB88-vdW": -2.13, "RPBE": -0.8, "range": "1.34 eV, 75% of their mean size (0.04 eV without RPBE)", "signs": "agree"}, "reaction_energy_eV": {"rev-vdW-DF2": 0.97, "r²SCAN+rVV10": 1.25, "optB88-vdW": 0.93, "RPBE": 0.86, "range": "0.39 eV, 39% of their mean size (0.32 eV without RPBE)", "signs": "agree"}, "rates": {"about": "By transition-state theory, at kT/h over the highest in free energy of the top and the two sides, with no tunnelling, diffusion or count of equivalent paths. Where two fragments meet, a constant is per site, and is to be multiplied by both coverages. The adsorbate's atoms vibrate harmonically on a rigid slab, with imaginary modes and those under 50 cm⁻¹ raised to that, which understates the entropy of what is loosely bound.", "°C": [200, 300, 400], "forward": {"rev-vdW-DF2_zero_point_change_to_the_top_eV": -0.1, "rev-vdW-DF2_prefactor_over_the_top_at_300_°C_per_s": "2.3e+13", "log10_rate_constant_per_s": {"rev-vdW-DF2": [1.3, 3.5, 5.0], "r²SCAN+rVV10": [-1.2, 1.4, 3.3], "optB88-vdW": [1.4, 3.5, 5.1], "RPBE": [2.1, 4.1, 5.6], "range": [3.3, 2.7, 2.3], "range_without_RPBE": [2.6, 2.1, 1.8]}}, "backward": {"rev-vdW-DF2_zero_point_change_to_the_top_eV": -0.05, "rev-vdW-DF2_prefactor_over_the_top_at_300_°C_per_s": "9.3e+12", "log10_rate_constant_per_s": {"rev-vdW-DF2": [10.7, 11.1, 11.4], "r²SCAN+rVV10": [11.2, 11.6, 11.8], "optB88-vdW": [10.4, 10.9, 11.2], "RPBE": [10.4, 10.9, 11.2], "range": [0.8, 0.7, 0.6], "range_without_RPBE": [0.8, 0.7, 0.6]}}, "from_the_gas": {"about": "Of an ideal gas that is trapped at every collision, and then either leaves or takes this step, on 15 sites a nm².", "collisions_per_site_and_s_at_10_Pa": [7500.0, 6800.0, 6300.0], "log10_chance_per_collision": {"rev-vdW-DF2": [0.0, 0.0, 0.0], "r²SCAN+rVV10": [0.0, 0.0, 0.0], "optB88-vdW": [0.0, 0.0, 0.0], "RPBE": [0.0, -0.1, -0.5], "range": [0.0, 0.1, 0.5], "range_without_RPBE": [0.0, 0.0, 0.0]}}}, "in_rev-vdW-DF2": {"apart": {"AlH(N(CH3)2)2*": "Al to 4 Al and 1 Ru; N to 1 Al (×2); H to 1 Al", "Al(N(CH3)2)2*": "Al to 4 Al and 1 Ru; N to 1 Al (×2)", "H*": "H to 1 Al"}, "along_the_path": {"before": {"eV_against_the_top_on_the_structures_mesh": -1.24, "parting_Al1–H20_Å": 1.74, "bonded": "Al to 4 Al and 1 Ru; N to 1 Al (×2); H to 1 Al"}, "top": {"eV_against_the_top_on_the_structures_mesh": 0.0, "parting_Al1–H20_Å": 3.42, "bonded": "Al to 4 Al and 1 Ru; N to 1 Al (×2); H to 2 Al"}, "after": {"eV_against_the_top_on_the_structures_mesh": -0.39, "parting_Al1–H20_Å": 4.97, "bonded": "Al to 4 Al and 1 Ru; N to 1 Al (×2); H to 1 Al"}}, "at_the_top": {"bonds_to_the_slab_Å": {"Al1–Ru(s)": [2.44], "Al1–Al(s)": [2.62, 2.66, 2.66, 2.89], "N6–Al(s)": [2.14], "N15–Al(s)": [2.14], "H20–Al(s)": [1.81, 2.0]}, "own_bonds_Å": {"Al1–N6": 1.94, "C2–N6": 1.48, "N6–C7": 1.48, "Al1–N15": 1.93, "C11–N15": 1.48, "N15–C16": 1.48}, "bader_charge_e": -0.99, "bader_charges_e": {"Al1": 1.66, "C2": 0.3, "N6": -1.49, "C7": 0.28, "C11": 0.3, "N15": -1.49, "C16": 0.29}, "work_function_eV": {"clean": 3.36, "with_it": 2.82}, "d_band_centre_of_the_bonded_atoms_when_clean_eV": -1.24, "largest_move_of_a_slab_atom_Å": 0.39, "wavenumbers_cm-1": "232i 83 95 110 113 126 145 187 197 207 241 246 248 250 262 277 341 378 406 410 507 565 670 897 899 1020 1022 1075 1075 1097 1100 1114 1134 1134 1208 1209 1379 1381 1405 1408 1412 1415 1431 1433 1434 1438 1449 1452 2870 2875 2877 2879 2921 2926 2928 2931 2970 2975 2996 2999", "structure_Å": "Al1 0.00 0.00 1.56; C2 -1.91 1.71 2.96; H3 -2.32 2.74 2.99; H4 -2.64 1.08 2.43; H5 -1.82 1.35 4.00; N6 -0.60 1.69 2.28; C7 0.33 2.55 3.03; H8 -0.03 3.59 3.04; H9 0.42 2.21 4.08; H10 1.33 2.52 2.58; C11 -1.04 -2.33 3.00; H12 -1.97 -2.07 2.47; H13 -0.98 -3.44 3.05; H14 -1.09 -1.95 4.03; N15 0.13 -1.78 2.29; C16 1.35 -2.15 3.03; H17 2.23 -1.72 2.54; H18 1.31 -1.78 4.07; H19 1.46 -3.25 3.06; H20 2.93 1.77 1.52; Ru(s) -0.14 -0.02 -0.88; Al(s) 0.21 -2.29 0.21; Al(s) -0.66 2.19 0.20; Al(s) 2.15 0.51 0.16; Al(s) -2.37 -0.49 -0.01; Al(s) 3.48 2.77 0.11"}}, "notes": ["No barrier was sought between the gas and its adsorbed state."], "run_times": ["a search for a fragment's poses with the learned potential PET-MAD (104 atoms): 796 s on 16 vCPUs (AMD EPYC).", "a search for a step's saddles with the learned potential PET-MAD (104 atoms): 1,651 s on 16 vCPUs (AMD EPYC).", "rev-vdW-DF2 search for a saddle and its ends in our DFT code, with the learned potential PET-MAD choosing the steps (104 atoms): 773 s on 16 vCPUs (AMD EPYC).", "rev-vdW-DF2 relaxation of a slab in our DFT code (84 atoms): 28 s on 16 vCPUs (AMD EPYC).", "rev-vdW-DF2 single point on a slab in our DFT code, with a search for lower electronic states, 3 runs (84 to 104 atoms): 19 to 332 s each on 16 vCPUs (AMD EPYC).", "r²SCAN+rVV10 single point on a slab in our DFT code, with a search for lower electronic states, 2 runs (84 to 104 atoms): 89 to 179 s each on 16 vCPUs (AMD EPYC).", "optB88-vdW single point on a slab in our DFT code, with a search for lower electronic states, 2 runs (84 to 104 atoms): 42 to 66 s each on 16 vCPUs (AMD EPYC).", "RPBE single point on a slab in our DFT code, with a search for lower electronic states, 2 runs (84 to 104 atoms): 21 to 55 s each on 16 vCPUs (AMD EPYC).", "searches for saddles and their ends with a learned potential, and not DFT (104 atoms): 35 s on one shared H100.", "rev-vdW-DF2 force constants of an adsorbate by finite differences in our DFT code, 4 runs (104 atoms): 415 to 579 s each on 16 vCPUs (AMD EPYC, Intel Xeon)."]}